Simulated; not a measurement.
{"step": "CH2NHC* → CH2NC* + H*", "face": "CoSi₂(111)", "about": "Part of a network of reactions for the thermal atomic layer deposition of CoSi2 on itself. The slab was cut from the crystal at rev-vdW-DF2's lattice (a = 5.349 Å), and is 10.7 Å thick, with its lowest 50% of atoms held and Si outermost. In rev-vdW-DF2 it had the lowest surface energy of 18 endings of 9 low-index faces that aren't polar, each in its smallest cell, at chemical potentials midway between those of the film's equilibria with its two neighbouring solids. In rev-vdW-DF2's tests of this slab with Cl, CO and an adatom, a finer k-mesh than the energies' moved an energy of adsorption by up to 0.02 eV (1.6%), a wider cell (where the site was the same) by 0.01 eV (1.2%), and more held layers by 0.09 eV (7.5%), where the percentages are of those energies' mean size.", "method": "Plane-wave PAW DFT in our DFT code. rev-vdW-DF2 made the structures and vibrations, from starts that learned potentials proposed, and r²SCAN+rVV10, optB88-vdW and RPBE are single points on those structures. optB88-vdW is close kin to rev-vdW-DF2, so their agreement shows little, and RPBE has no dispersion, so it binds large fragments too weakly. A star marks what is adsorbed. Each fragment is alone in its cell on a clean face, where a film that grows is crowded and rough. Energies are electronic, with no zero-point energy unless they say so. The slab is Co36Si72, with its lowest 54 atoms held, in a cell of 1.12 nm² by 27.5 Å, with a dipole correction. Its k-mesh is 2×2 shifted for structures and 3×3 shifted for energies, which are extrapolated from a Gaussian smearing of 0.2 eV. Each energy had a search for lower electronic states. rev-vdW-DF2's also tested for a magnet, and the other methods have spin only where it found one. Wavenumbers are with the slab held still, so by the reduced mass the stretch of a bond to one of its atoms is too low, by up to about half where that atom is much the lighter. Reactants and products are each at their lowest found, and apart, from runs that aren't among those timed here. Atoms count as bonded within 1.22 times the sum of their covalent radii plus 0.1 Å, and hollows of different stacking aren't told apart.", "search": "The learned potential PET-MAD began 18 scans and 40 guesses with the bonds half made, and refined the lowest, which it also tried at 24 other places. Another learned potential climbed from 32 copies of the lowest tops. DFT tried 4 of the lowest paths, and a lower one may exist. Moves between sites and conformers are taken to be faster than the step. One calculator jumped between all these structures, which is the likely cause of any warning on its trajectory's energy.", "known_errors": ["Against 15 barriers of small molecules on Ru, Rh, Ir and NiAl, derived from measurements (three are those of functionals that match molecular beams, one of them RPBE), the mean absolute error was 0.41 eV (46% of the mean size) in rev-vdW-DF2, 0.50 (55%) in r²SCAN+rVV10, 0.35 (39%) in optB88-vdW and 0.16 (18%) in RPBE. On average rev-vdW-DF2 put the 7 from the gas 0.56 eV (77%) too low, the 5 splittings on the surface 0.29 eV (31%) too low and the 3 recombinations 0.28 eV (22%) too high. In rev-vdW-DF2, 29 differences between them of over 0.2 eV (0.87 on average) were 58% off, and 86% had the right sign. So rev-vdW-DF2 missed our pass mark (0.2 eV and 25%, with differences under 50% off and 85% right in sign). RPBE met it. Trends between faces are barely tested. No measured case had a halogen, a precursor or a large ligand, or was on Mo or a silicide.", "A random 162 steps were searched again on PET-MAD alone, about three times as hard and from another seed. In rev-vdW-DF2 its top was over 0.1 eV lower (about 14% of a typical barrier) in 24, and that much higher in 11. Only 10 of the lower ones were converged saddles that lead to the products, and those were at most 0.5 eV lower.", "As a test of the program alone, VASP made r²SCAN+rVV10 single points on the same structures for 1099 steps of smaller fragments without spin. Its barriers differed from our DFT code's by a mean 0.004 eV (0.6% of their mean size), and by at most 0.03."], "outcome": "The top is a saddle that was converged on DFT's forces, with a negative curvature along its mode. DFT relaxations from its two sides gave the structures before and after it. Those could stop at 0.05 eV/Å, so either may be a shelf and no true minimum.", "top_above_the_reactants_eV": {"rev-vdW-DF2": 1.35, "r²SCAN+rVV10": 1.46, "optB88-vdW": 1.36, "RPBE": 1.44, "range": "0.11 eV, 8% of their mean size (0.11 eV without RPBE)"}, "reaction_energy_eV": {"rev-vdW-DF2": 0.38, "r²SCAN+rVV10": 0.38, "optB88-vdW": 0.37, "RPBE": 0.35, "range": "0.03 eV, 8% of their mean size (0.01 eV without RPBE)", "signs": "agree"}, "rates": {"about": "By transition-state theory, at kT/h over the highest in free energy of the top and the two sides, with no tunnelling, diffusion or count of equivalent paths. Where two fragments meet, a constant is per site, and is to be multiplied by both coverages. The adsorbate's atoms vibrate harmonically on a rigid slab, with imaginary modes and those under 50 cm⁻¹ raised to that, which understates the entropy of what is loosely bound.", "°C": [200, 300, 400], "forward": {"rev-vdW-DF2_zero_point_change_to_the_top_eV": -0.21, "rev-vdW-DF2_prefactor_over_the_top_at_300_°C_per_s": "6.6e+12", "log10_rate_constant_per_s": {"rev-vdW-DF2": [0.6, 2.8, 4.4], "r²SCAN+rVV10": [-0.5, 1.9, 3.6], "optB88-vdW": [0.5, 2.7, 4.3], "RPBE": [-0.3, 2.0, 3.7], "range": [1.1, 0.9, 0.8], "range_without_RPBE": [1.1, 0.9, 0.8]}}, "backward": {"rev-vdW-DF2_zero_point_change_to_the_top_eV": -0.04, "rev-vdW-DF2_prefactor_over_the_top_at_300_°C_per_s": "3.4e+12", "log10_rate_constant_per_s": {"rev-vdW-DF2": [2.7, 4.4, 5.6], "r²SCAN+rVV10": [1.5, 3.5, 4.8], "optB88-vdW": [2.4, 4.2, 5.5], "RPBE": [1.4, 3.4, 4.8], "range": [1.3, 1.0, 0.8], "range_without_RPBE": [1.2, 0.9, 0.8]}}}, "in_rev-vdW-DF2": {"apart": {"CH2NHC*": "C to 1 Co and 1 Si; C to 1 Si", "CH2NC*": "C to 1 Co and 1 Si; C to 1 Si", "H*": "H to 1 Co and 1 Si"}, "along_the_path": {"before": {"eV_against_the_top_on_the_structures_mesh": -1.35, "parting_N2–H3_Å": 1.02, "bonded": "C to 1 Co and 1 Si; C to 1 Si"}, "top": {"eV_against_the_top_on_the_structures_mesh": 0.0, "parting_N2–H3_Å": 1.53, "bonded": "C to 1 Co and 1 Si; H to 1 Si; C to 1 Si"}, "after": {"eV_against_the_top_on_the_structures_mesh": -0.62, "parting_N2–H3_Å": 3.24, "bonded": "C to 1 Co and 1 Si; H to 1 Si; C to 1 Si"}}, "at_the_top": {"bonds_to_the_slab_Å": {"C1–Si(s)": [1.85], "C1–Co(s)": [1.94], "H3–Si(s)": [1.73], "C4–Si(s)": [1.95]}, "own_bonds_Å": {"C1–N2": 1.28, "N2–C4": 1.46, "C4–H5": 1.1, "C4–H6": 1.1}, "bader_charge_e": -1.55, "bader_charges_e": {"C1": -0.21, "N2": -1.07, "H3": -0.1, "C4": -0.26, "H5": 0.04, "H6": 0.05}, "work_function_eV": {"clean": 5.15, "with_it": 4.92}, "d_band_centre_of_the_bonded_atoms_when_clean_eV": -1.26, "largest_move_of_a_slab_atom_Å": 0.18, "wavenumbers_cm-1": "1189i 161 264 302 399 461 530 612 708 787 959 1034 1090 1133 1377 1491 2945 3019", "structure_Å": "C1 0.00 0.00 1.05; N2 0.65 -0.75 1.85; H3 0.48 -2.22 1.44; C4 2.10 -0.53 1.90; H5 2.62 -1.40 2.32; H6 2.32 0.37 2.51; Co(s) 0.51 0.99 -0.54; Si(s) -1.57 -0.18 0.07; Si(s) 0.45 -3.29 0.08; Si(s) 2.49 -0.11 0.04"}}, "run_times": ["a search for a fragment's poses with the learned potential PET-MAD (114 atoms): 1,254 s on 16 vCPUs (Intel Xeon).", "a search for a step's saddles with the learned potential PET-MAD (114 atoms): 1,127 s on 16 vCPUs (AMD EPYC).", "rev-vdW-DF2 search for a saddle and its ends in our DFT code, with the learned potential PET-MAD choosing the steps, 2 runs (114 atoms): 407 to 887 s each on 16 vCPUs (AMD EPYC).", "rev-vdW-DF2 relaxation of a slab in our DFT code (108 atoms): 32 s on 16 vCPUs (AMD EPYC).", "rev-vdW-DF2 single point on a slab in our DFT code, with a search for lower electronic states, 3 runs (108 to 114 atoms): 19 to 434 s each on 16 vCPUs (AMD EPYC, Intel Xeon).", "r²SCAN+rVV10 single point on a slab in our DFT code, with a search for lower electronic states, 2 runs (108 to 114 atoms): 115 to 173 s each on 16 vCPUs (AMD EPYC).", "optB88-vdW single point on a slab in our DFT code, with a search for lower electronic states, 2 runs (108 to 114 atoms): 45 to 203 s each on 16 vCPUs (AMD EPYC, Intel Xeon).", "RPBE single point on a slab in our DFT code, with a search for lower electronic states, 2 runs (108 to 114 atoms): 34 to 66 s each on 16 vCPUs (AMD EPYC, Intel Xeon).", "searches for saddles and their ends with a learned potential, and not DFT (114 atoms): 6 s on one shared H100.", "rev-vdW-DF2 force constants of an adsorbate by finite differences in our DFT code (114 atoms): 4,600 s on 16 vCPUs (Intel Xeon)."]}